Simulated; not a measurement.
{"formula": "HfPtSi", "space_group": "F-43m", "property": "band gap", "method": {"name": "HSE06, without phonons or spin–orbit coupling, but for the values that name the coupling", "program": "dft", "known_error": "In our tests on nine compounds of Pd, Pt or Ir without moments, none an oxide, fluoride or chloride, HSE06 missed the measured gap by 0.3 eV on average, either way."}, "notes": ["The change that spin–orbit coupling makes to the gap is from HSE06 made self-consistent with it."], "values": {"band_gap_eV": 1.69, "gap_type": "indirect", "valence_top_at": "Γ", "conduction_bottom_at": "X", "least_direct_gap_eV": 2.81, "least_direct_gap_at": "X", "band_gap_with_spin_orbit_eV": 1.56, "least_direct_gap_with_spin_orbit_eV": 2.88}, "structure": {"cell": {"a": 6.072}, "sites": [["Hf", "4a", 0, 0, 0], ["Pt", "4c", 0.25, 0.25, 0.25], ["Si", "4b", 0.5, 0.5, 0.5]], "relaxed_in": "r²SCAN", "starting_structure": "a calculated one from the Alexandria database"}, "ground_state": {"method": "r²SCAN", "program": "dft", "energy_above_hull_meV_per_atom": 54, "band_gap_eV": 1.45, "band_gap_with_spin_orbit_eV": 1.31, "magnetic_order": "none"}, "notes_on_the_results": {"notes": ["The remaining notes are on the crystal's structure and ground state.", "The crystal lies 54 meV per atom above another structure of this formula, a measured one (COD 1522277) in space group Pnma."]}, "run_times": {"this_property": ["HSE06 single point with band energies, 2 runs (3 atoms): 4 s (4×4×4 k-mesh, bands at 1 k-point) and 15 s (7×7×7 k-mesh, bands at 2 k-points) on 16 vCPUs (Intel Xeon).", "HSE06+SOC single point with band energies (3 atoms, 4×4×4 k-mesh, bands at 1 k-point): 31 s on 16 vCPUs (Intel Xeon).", "Together these used 13 vCPU-minutes."]}}